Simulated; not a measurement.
{"formula": "CaAg2RhF8", "space_group": "P2/m", "property": "electric field gradients and quadrupole couplings", "method": {"name": "r²SCAN", "program": "dft", "known_error": "In our tests on 74 crystals, none a known magnet or with a U, 83 quadrupole couplings lay typically 10% from the measured ones, but small ones can be far off, and in four salts with nearly degenerate d orbitals Fe's Mössbauer splittings were mostly 1.6 to 3 times too large."}, "notes": ["The gradients are for atoms at rest. Vzz is the tensor's principal value of largest size. A coupling is the size of eQVzz/h, for the isotope's tabulated quadrupole moment Q (Stone, IAEA, INDC(NDS)-0833, 2021). A site's number counts its element's sites in the structure's order.", "The gradients are those of the magnetic state, whose order, uneven filling of the orbitals or slight distortion can give a site a gradient or an asymmetry that the structure's symmetry forbids. Where it makes a site's atoms differ, the largest is given. An NQR line leaves out the hyperfine field of that order, which would split it.", "The remaining notes are on the crystal's structure and ground state.", "Without a U, r²SCAN can turn an insulating oxide or halide with moments into a metal.", "r²SCAN can give a metal moments that are too large, or that the real one lacks, and can choose the wrong order."], "caution": "Some of these results are doubtful; see the notes after them.", "structure": {"cell": {"a": 4.453, "b": 6.952, "c": 5.452, "beta": 96.82}, "sites": [["Ag", "2i", 0, 0.2568, 0], ["Ca", "1g", 0.5, 0, 0.5], ["Rh", "1h", 0.5, 0.5, 0.5], ["F", "2m", 0.063, 0, 0.2524], ["F", "2n", 0.1187, 0.5, 0.2815], ["F", "4o", 0.4026, 0.2826, 0.7121]], "relaxed_in": "r²SCAN", "starting_structure": "a calculated one from the Alexandria database"}, "values": {"sites": {"Ag": {"Vzz_1e21_V_per_m2": -4.48, "asymmetry": 0.8}, "Ca": {"Vzz_1e21_V_per_m2": 4.6, "asymmetry": 0.34, "Vzz_axis": "at 89° to its shortest bond (to F)", "isotope": "43Ca", "quadrupole_coupling_size_MHz": 4.54, "highest_NQR_line_MHz": 0.962}, "Rh": {"Vzz_1e21_V_per_m2": -6.5, "asymmetry": 0.19}, "F1": {"Vzz_1e21_V_per_m2": 6.29, "asymmetry": 0.3}, "F2": {"Vzz_1e21_V_per_m2": 13.4, "asymmetry": 0.6}, "F3": {"Vzz_1e21_V_per_m2": 14.4, "asymmetry": 0.15}}}, "ground_state": {"method": "r²SCAN", "program": "dft", "energy_above_hull_meV_per_atom": 42, "magnetic_order": "ferromagnetic", "kind_of_order_is_decided_in_this_method": false}, "notes_on_the_results": {"notes": ["At Ag, Rh, F1, F2 and F3, a coarser mesh of k-points may change the gradient by up to a quarter, or by 0.04 × 10²¹ V/m² where it is small.", "The remaining notes are on the crystal's structure and ground state.", "The magnetic order is undecided, since the lowest states are too close to rank with confidence.", "The ground state's Fermi level lies about 0.4 eV below a gap of about 1.9 eV, with 1 hole between them for every 12 atoms."]}, "run_times": {"this_property": ["r²SCAN single point with electric field gradients, 2 runs (12 atoms, spin-polarised): 57 s (550 k-points) and 1.7 min (1,176 k-points) on 16 vCPUs (AMD EPYC)."]}}